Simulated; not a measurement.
{"series": "Responses to fields and strains: ZrO2 with 2n Tb on cation sites and n anion vacancies, in a cell of 32 formula units, stress-free", "what_changes": "the number n", "about": "These values are gathered from the members' own records, and the series may have further members that aren't given here. A pair of members is compared in the methods that have both. The methods disagree on it if two put it in opposite orders, each by more than any stated margin, and it's otherwise too close to tell if one is within that margin. Signs are counted likewise. A percentage is null where the mean size is within the margin. Agreement between methods doesn't show that they're right.", "quantities": [{"quantity": "the polar phase's mean static permittivity", "methods_and_checks": ["DFT, for one domain at 0 K, from structures that the learned potential PET-MAD proposed. Each functional has its own relaxations. Against measurements, the static permittivity of stress-free cells in r²SCAN+rVV10 had errors of −31 to +145% (8 values) in HfO2 and its alloys and −11 to +27% (6 values) in ZrO2 and its alloys."], "members": [{"member": "n = 0 (Zr32O64)", "r²SCAN+rVV10": 25.0, "r²SCAN": 25.8, "PBEsol": 26.4, "LDA": 24.5, "HSE06": 24.8}, {"member": "n = 1 (Zr30Tb2O63)", "r²SCAN+rVV10": 26.3, "r²SCAN": 26.9, "PBEsol": 27.4, "LDA": 26.8, "HSE06": 25.9}, {"member": "n = 2 (Zr28Tb4O62)", "note": "Its own record lists a doubt. Of two searches for the stress-free polar phase, before any neutral vacancy was added, the less distorted cell was kept, which lay 16% of the way to another phase or variant. The other, at 28%, was 18 meV per formula unit lower in r²SCAN+rVV10.", "r²SCAN+rVV10": 26.4, "r²SCAN": 26.7, "PBEsol": 27.3, "LDA": 29.4, "HSE06": 25.5}, {"member": "n = 3 (Zr26Tb6O61)", "note": "In every method the polar cell lies 35 to 36% of the way from the pure phase to the tetragonal phase, so its piezoelectric constants can be far from an undistorted one's. Of two searches for the stress-free polar phase, before any neutral vacancy was added, the less distorted cell was kept, which lay 36% of the way to another phase or variant. The other, at 42%, was 11 meV per formula unit lower in r²SCAN+rVV10.", "r²SCAN+rVV10": 28.3, "r²SCAN": 28.5, "PBEsol": 29.6, "HSE06": 27.3}], "agreement": {"margin": 0.3, "all methods": {"on_each_member's_sign": {"agree": 4, "disagree": 0}, "on_each_pair's_order": {"agree": 5, "disagree": 1}}, "r²SCAN against r²SCAN+rVV10": {"on_each_member's_sign": {"agree": 4, "disagree": 0}, "on_each_pair's_order": {"agree": 5, "disagree": 0, "too_close_to_tell": 1}, "mean_difference": 0.475, "mean_absolute_difference_as_percent_of_the_mean_size": 1.8, "mean_absolute_difference_in_changes_between_members_as_percent_of_their_mean_size": 21.0}, "PBEsol against r²SCAN+rVV10": {"on_each_member's_sign": {"agree": 4, "disagree": 0}, "on_each_pair's_order": {"agree": 5, "disagree": 0, "too_close_to_tell": 1}, "mean_difference": 1.17, "mean_absolute_difference_as_percent_of_the_mean_size": 4.4, "mean_absolute_difference_in_changes_between_members_as_percent_of_their_mean_size": 17.0}, "HSE06 against r²SCAN+rVV10": {"on_each_member's_sign": {"agree": 4, "disagree": 0}, "on_each_pair's_order": {"agree": 5, "disagree": 0, "too_close_to_tell": 1}, "mean_difference": -0.625, "mean_absolute_difference_as_percent_of_the_mean_size": 2.4, "mean_absolute_difference_in_changes_between_members_as_percent_of_their_mean_size": 29.0}, "LDA against r²SCAN+rVV10": {"on_each_member's_sign": {"agree": 3, "disagree": 0}, "on_each_pair's_order": {"agree": 2, "disagree": 0, "too_close_to_tell": 1}, "mean_difference": 1.0, "mean_absolute_difference_as_percent_of_the_mean_size": 5.1, "mean_absolute_difference_in_changes_between_members_as_percent_of_their_mean_size": 250.0}}}, {"quantity": "the polar phase's e33, in C/m²", "methods_and_checks": ["DFT, for one domain at 0 K, from structures that the learned potential PET-MAD proposed. Each functional has its own relaxations. Signs are for an axis along the polarisation, as counted from the fluorite structure. This quantity wasn't checked against measurements in HfO2 or ZrO2."], "members": [{"member": "n = 0 (Zr32O64)", "r²SCAN+rVV10": -1.66, "r²SCAN": -1.48, "PBEsol": -1.56, "LDA": -1.78, "HSE06": -1.41}, {"member": "n = 1 (Zr30Tb2O63)", "r²SCAN+rVV10": -1.24, "r²SCAN": -1.03, "PBEsol": -1.15, "LDA": -1.31, "HSE06": -0.89}, {"member": "n = 2 (Zr28Tb4O62)", "note": "Its own record lists a doubt. Of two searches for the stress-free polar phase, before any neutral vacancy was added, the less distorted cell was kept, which lay 16% of the way to another phase or variant. The other, at 28%, was 18 meV per formula unit lower in r²SCAN+rVV10.", "r²SCAN": -0.91, "PBEsol": -1.03, "LDA": -1.02, "HSE06": -0.8}, {"member": "n = 3 (Zr26Tb6O61)", "note": "In every method the polar cell lies 35 to 36% of the way from the pure phase to the tetragonal phase, so its piezoelectric constants can be far from an undistorted one's. Of two searches for the stress-free polar phase, before any neutral vacancy was added, the less distorted cell was kept, which lay 36% of the way to another phase or variant. The other, at 42%, was 11 meV per formula unit lower in r²SCAN+rVV10.", "r²SCAN": -0.19, "PBEsol": -0.18, "HSE06": -0.1}]}, {"quantity": "the polar phase's d33 with its plane clamped, in pm/V", "methods_and_checks": ["DFT, for one domain at 0 K, from structures that the learned potential PET-MAD proposed. Each functional has its own relaxations. Signs are for an axis along the polarisation, as counted from the fluorite structure. This quantity wasn't checked against measurements in HfO2 or ZrO2."], "members": [{"member": "n = 0 (Zr32O64)", "r²SCAN+rVV10": -4.43, "r²SCAN": -3.9, "PBEsol": -4.29, "LDA": -4.76, "HSE06": -3.56}, {"member": "n = 1 (Zr30Tb2O63)", "r²SCAN+rVV10": -3.29, "r²SCAN": -2.73, "PBEsol": -3.15, "LDA": -3.43, "HSE06": -2.27}, {"member": "n = 2 (Zr28Tb4O62)", "note": "Its own record lists a doubt. Of two searches for the stress-free polar phase, before any neutral vacancy was added, the less distorted cell was kept, which lay 16% of the way to another phase or variant. The other, at 28%, was 18 meV per formula unit lower in r²SCAN+rVV10.", "r²SCAN": -2.42, "PBEsol": -2.84, "LDA": -2.61, "HSE06": -2.08}, {"member": "n = 3 (Zr26Tb6O61)", "note": "In every method the polar cell lies 35 to 36% of the way from the pure phase to the tetragonal phase, so its piezoelectric constants can be far from an undistorted one's. Of two searches for the stress-free polar phase, before any neutral vacancy was added, the less distorted cell was kept, which lay 36% of the way to another phase or variant. The other, at 42%, was 11 meV per formula unit lower in r²SCAN+rVV10.", "r²SCAN": -0.56, "PBEsol": -0.56, "HSE06": -0.3}]}, {"quantity": "the tetragonal phase's mean static permittivity", "methods_and_checks": ["DFT, for one domain at 0 K, from structures that the learned potential PET-MAD proposed. Each functional has its own relaxations. Against measurements, the static permittivity of stress-free cells in r²SCAN+rVV10 had errors of −31 to +145% (8 values) in HfO2 and its alloys and −11 to +27% (6 values) in ZrO2 and its alloys."], "members": [{"member": "n = 0 (Zr32O64)", "r²SCAN+rVV10": 48.7, "r²SCAN": 56.8, "PBEsol": 51.5, "LDA": 40.2, "HSE06": 52.3}, {"member": "n = 1 (Zr30Tb2O63)", "r²SCAN+rVV10": 41.4, "r²SCAN": 47.4, "PBEsol": 43.6, "LDA": 35.9, "HSE06": 44.2}, {"member": "n = 2 (Zr28Tb4O62)", "note": "In r²SCAN and HSE06 the tetragonal cell has distorted with the cell's own period, and only 71 to 76% of the Hf and Zr that could have eight bonds keep them. That can halve its permittivity.", "r²SCAN+rVV10": 35.8, "r²SCAN": 36.1, "PBEsol": 37.9, "LDA": 33.4, "HSE06": 34.5}, {"member": "n = 3 (Zr26Tb6O61)", "note": "In r²SCAN+rVV10 it's nearer to the cubic phase than to the tetragonal one. In every method the tetragonal cell has distorted with the cell's own period, and only 49 to 74% of the Hf and Zr that could have eight bonds keep them. That can halve its permittivity.", "r²SCAN+rVV10": 34.0, "r²SCAN": 34.5, "PBEsol": 36.1, "LDA": 31.3, "HSE06": 33.0}], "agreement": {"margin": 0.4, "all methods": {"on_each_member's_sign": {"agree": 4, "disagree": 0}, "on_each_pair's_order": {"agree": 6, "disagree": 0}}, "r²SCAN against r²SCAN+rVV10": {"on_each_member's_sign": {"agree": 4, "disagree": 0}, "on_each_pair's_order": {"agree": 6, "disagree": 0}, "mean_difference": 3.72, "mean_absolute_difference_as_percent_of_the_mean_size": 9.3, "mean_absolute_difference_in_changes_between_members_as_percent_of_their_mean_size": 58.1}, "PBEsol against r²SCAN+rVV10": {"on_each_member's_sign": {"agree": 4, "disagree": 0}, "on_each_pair's_order": {"agree": 6, "disagree": 0}, "mean_difference": 2.3, "mean_absolute_difference_as_percent_of_the_mean_size": 5.8, "mean_absolute_difference_in_changes_between_members_as_percent_of_their_mean_size": 4.4}, "LDA against r²SCAN+rVV10": {"on_each_member's_sign": {"agree": 4, "disagree": 0}, "on_each_pair's_order": {"agree": 6, "disagree": 0}, "mean_difference": -4.77, "mean_absolute_difference_as_percent_of_the_mean_size": 11.9, "mean_absolute_difference_in_changes_between_members_as_percent_of_their_mean_size": 42.5}, "HSE06 against r²SCAN+rVV10": {"on_each_member's_sign": {"agree": 4, "disagree": 0}, "on_each_pair's_order": {"agree": 6, "disagree": 0}, "mean_difference": 1.03, "mean_absolute_difference_as_percent_of_the_mean_size": 5.4, "mean_absolute_difference_in_changes_between_members_as_percent_of_their_mean_size": 37.2}}}, {"quantity": "the monoclinic phase's mean static permittivity", "methods_and_checks": ["DFT, for one domain at 0 K, from structures that the learned potential PET-MAD proposed. Each functional has its own relaxations. Against measurements, the static permittivity of stress-free cells in r²SCAN+rVV10 had errors of −31 to +145% (8 values) in HfO2 and its alloys and −11 to +27% (6 values) in ZrO2 and its alloys."], "members": [{"member": "n = 0 (Zr32O64)", "r²SCAN+rVV10": 19.8, "r²SCAN": 20.1, "PBEsol": 20.6, "LDA": 19.5, "HSE06": 19.2}, {"member": "n = 1 (Zr30Tb2O63)", "r²SCAN+rVV10": 19.4, "r²SCAN": 19.8, "PBEsol": 20.3, "LDA": 19.1, "HSE06": 19.1}, {"member": "n = 2 (Zr28Tb4O62)", "r²SCAN+rVV10": 19.5, "r²SCAN": 20.0, "PBEsol": 20.4, "LDA": 19.1, "HSE06": 19.3}, {"member": "n = 3 (Zr26Tb6O61)", "r²SCAN+rVV10": 19.0, "r²SCAN": 19.4, "PBEsol": 19.8, "LDA": 18.6, "HSE06": 18.8}], "agreement": {"margin": 0.2, "all methods": {"on_each_member's_sign": {"agree": 4, "disagree": 0}, "on_each_pair's_order": {"agree": 3, "disagree": 0, "too_close_to_tell": 3}}, "r²SCAN against r²SCAN+rVV10": {"on_each_member's_sign": {"agree": 4, "disagree": 0}, "on_each_pair's_order": {"agree": 4, "disagree": 0, "too_close_to_tell": 2}, "mean_difference": 0.4, "mean_absolute_difference_as_percent_of_the_mean_size": 2.1, "mean_absolute_difference_in_changes_between_members_as_percent_of_their_mean_size": 24.0}, "PBEsol against r²SCAN+rVV10": {"on_each_member's_sign": {"agree": 4, "disagree": 0}, "on_each_pair's_order": {"agree": 4, "disagree": 0, "too_close_to_tell": 2}, "mean_difference": 0.85, "mean_absolute_difference_as_percent_of_the_mean_size": 4.4, "mean_absolute_difference_in_changes_between_members_as_percent_of_their_mean_size": 16.0}, "LDA against r²SCAN+rVV10": {"on_each_member's_sign": {"agree": 4, "disagree": 0}, "on_each_pair's_order": {"agree": 5, "disagree": 0, "too_close_to_tell": 1}, "mean_difference": -0.35, "mean_absolute_difference_as_percent_of_the_mean_size": 1.8, "mean_absolute_difference_in_changes_between_members_as_percent_of_their_mean_size": 16.0}, "HSE06 against r²SCAN+rVV10": {"on_each_member's_sign": {"agree": 4, "disagree": 0}, "on_each_pair's_order": {"agree": 3, "disagree": 0, "too_close_to_tell": 3}, "mean_difference": -0.325, "mean_absolute_difference_as_percent_of_the_mean_size": 1.7, "mean_absolute_difference_in_changes_between_members_as_percent_of_their_mean_size": 52.0}}}]}